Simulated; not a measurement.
{"formula": "MgH2", "space_group": "Pnma", "property": "band gap", "method": {"name": "HSE06, without phonons or spin–orbit coupling, but for the values that name the coupling", "program": "dft", "known_error": "In our tests on 150 semiconductors to which it gave 1 to 4 eV, HSE06 missed the measured gap by 0.3 eV on average, and was up to about 1 eV too narrow in ionic ones."}, "notes": ["HSE06's band edges were sought on its k-mesh, at points where the ground state's bands lie at or near their edges, and where its own levels pointed to a narrower gap. So a place that symmetry doesn't fix is usually taken from those bands, and is only rough.", "Coordinates of k are in the reciprocal axes of the conventional cell."], "caution": "The crystal's structure or ground state is in some doubt; see the notes after the results.", "values": {"band_gap_eV": 2.78, "gap_type": "indirect", "valence_top_at": "near k = (0.38, 0, 0)", "conduction_bottom_at": "near k = (0.48, 0.42, 0)", "least_direct_gap_eV": 4.35, "least_direct_gap_at": "near k = (0, 0.16, 0.31)", "band_gap_with_spin_orbit_eV": 2.78}, "structure": {"cell": {"a": 5.241, "b": 3.117, "c": 5.987}, "sites": [["Mg", "4c", 0.2482, 0.25, 0.1012], ["H", "4c", 0.3615, 0.25, 0.4233], ["H", "4c", 0.4806, 0.25, 0.8358]], "relaxed_in": "r²SCAN", "starting_structure": "a calculated one from the Materials Project"}, "ground_state": {"method": "r²SCAN", "program": "dft", "energy_above_hull_meV_per_atom": 95, "band_gap_eV": 2.47, "magnetic_order": "none"}, "notes_on_the_results": {"notes": ["Spin–orbit coupling doesn't change the gap in r²SCAN on this structure, and so is taken not to change HSE06's.", "The remaining notes are on the crystal's structure and ground state.", "The crystal lies 95 meV per atom above another structure of this formula, a measured one (COD 4124639) in space group P4_2/mnm."]}, "run_times": {"this_property": ["HSE06 single point with band energies (12 atoms, 108 k-points, bands at 8 k-points): 10 s on 16 vCPUs (Intel Xeon).", "r²SCAN+SOC single point with band energies (12 atoms, 90 k-points, with a search for the band edges over many further k-points): 6 s on 16 vCPUs (Intel Xeon).", "Together these used 4.3 vCPU-minutes.", "Of these, the runs added for a study of the band edges with spin–orbit coupling (methods run: r²SCAN+SOC) used 96 vCPU-seconds.", "A calculation may also rest on runs that weren't added for it."]}}